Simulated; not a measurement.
{"formula": "Rb2CuCl4", "space_group": "Cmce", "property": "relaxed structure and ground state", "method": {"name": "PBE+D3", "program": "dft", "in_general": "The crystal is relaxed with density functional theory in a plane-wave PAW code, using PBE+D3, with spin. That is PBE, a GGA functional, with the D3(BJ) correction for dispersion forces. DFT starts from a learned potential's guess (PET-MAD or PET-OMat) where that lies near the starting structure, and from the starting structure too where the guess goes far. A few collinear magnetic orders are tried wherever a moment survives, and the relaxation keeps the starting symmetry unless such an order lowers it. All this is at 0 K, for perfectly ordered crystals, without zero-point energy, spin–orbit coupling or a Hubbard U."}, "structure": {"cell": {"a": 15.64, "b": 7.091, "c": 7.091}, "sites": [["Rb", "8d", 0.3602, 0, 0], ["Cu", "4a", 0, 0, 0], ["Cl", "8d", 0.1518, 0, 0], ["Cl", "8f", 0, 0.2282, 0.2282]], "relaxed_in": "PBE+D3", "starting_structure": "a measured one from the Crystallography Open Database", "before_relaxation": {"space_group": "Cmce", "cell": {"a": 15.534, "b": 7.197, "c": 7.187}, "sites": [["Rb", "8d", 0.3584, 0, 0], ["Cu", "4a", 0, 0, 0], ["Cl", "8d", 0.1496, 0, 0], ["Cl", "8f", 0, 0.234, 0.232]]}}, "values": {"volume_Å3_per_atom": 28.09, "density_g_per_cm3": 3.18, "formation_energy_eV_per_atom": -1.48, "band_gap_eV": 0.44, "least_direct_gap_eV": 0.46, "magnetic_order": "antiferromagnetic", "net_spin_moment_μB_per_formula_unit": 0.0, "largest_atomic_spin_moment_μB": 0.46}, "measured": ["Measured at an unlisted temperature: a = 15.534 Å, b = 7.197 Å and c = 7.187 Å (Witteveen et al., Materials Research Bulletin 9, 345, 1974; COD 1528214). The relaxed volume is 2.1% smaller. In the measured cell, the relaxed fractional coordinates put every atom within 0.05 Å of its measured place."], "notes_on_the_results": {"notes": ["Relaxed Rb₂CuCl₄: space group Cmce, 14 atoms in the primitive cell, 28.09 Å³ per atom, 3.18 g/cm³", "Neighbours: Rb has 9 Cl (1 at 3.26, 4 at 3.33 and 4 at 3.55 Å). Cu has 6 Cl (2 at 2.29, 2 at 2.37 and 2 at 2.73 Å) [CuCl₆ octahedron, uneven bonds]. Cl1 has 1 Cu at 2.37 Å and 5 Rb (1 at 3.26 and 4 at 3.55 Å). Cl2 has 2 Cu at 2.29 and 2.73 Å (180° apart) and 4 Rb at 3.33 Å.", "Formation energy: −1.480 eV per atom, from bcc Rb (space group Im-3m), fcc Cu (space group Fm-3m) and Cl₂ molecules.", "Magnetism: undecided, since the lowest states are too close to rank with confidence. One has a net moment of 1.0 μB per formula unit, and the results here are for another, which is antiferromagnetic, with no net moment. Spins are opposed in half of the Cu–Cu pairs at 5.01 Å and in half at 7.09 Å. The spins form (110) layers 3.2 Å apart, two up and two down. The pairs that Cl bridges at over 140° are Cu–Cl–Cu at 5.01 Å (180°), half opposed. The moments within atomic spheres, whose radii are about 0.4 of each atom's shortest bond and so grow with it, are Cu ±0.46, Cl1 ±0.08, Cl2 ±0.08 μB.", "This is the lowest state found from nine collinear starts. On the structure relaxed from parallel spins, rougher runs with fewer k-points give the states these energies in meV per Cu, by the share of Cu–Cu pairs that are opposed: this order (half at 5.01 Å, half at 7.09 Å and half at 8.59 Å), −1.4; half at 5.01 Å, half at 7.09 Å and all at 8.59 Å, −1.3; half at 5.01 Å, half at 7.09 Å and none at 8.59 Å, −0.9; none at 5.01 Å, none at 7.09 Å and all at 8.59 Å, −0.5; parallel, 0; all at 5.01 Å, none at 7.09 Å and all at 8.59 Å, +21. With the full k-points, and relaxed only where that promised a gain, this state lies 0.9 meV per Cu below parallel spins. Relaxing this order promised next to no gain, so its structure is the one to which the parallel start relaxed. The gap depends on the order: in PBE+D3 and on the same k-points, the other state, with a net moment of 1.0 μB per formula unit, has a gap that is 0.32 eV narrower. The list leaves out further states, from +11.0 up.", "Band gap (PBE+D3): 0.44 eV, indirect. The least direct gap is 0.46 eV. That is in the zone of the magnetic cell, which is twice as large as the crystal's primitive cell and folds its bands."]}, "run_times": {"this_calculation": ["PBE+D3 single point, 13 runs: from 4 s (14 atoms, 36 k-points, light settings) to 37 s (28 atoms, 16 k-points, spin-polarised, light settings) on 4 vCPUs, summing to 3.1 min.", "PBE+D3 single point, 6 runs (spin-polarised): from 13 s (14 atoms, 192 k-points) to 84 s (28 atoms, 96 k-points) on 16 vCPUs, summing to 4.1 min.", "PBE+D3 relaxation (14 atoms, 120 k-points, spin-polarised, 9 steps): 16 s on 16 vCPUs (AMD EPYC).", "PBE+D3 single point with band energies, 3 runs (28 atoms, 96 k-points, spin-polarised): from 53 s (bands at 10 k-points) to 3.0 min (bands at 70 k-points) on 16 vCPUs, summing to 5.6 min.", "s-dftd3, D3 dispersion energies at several volumes (14 atoms): 1 s on 4 vCPUs (AMD EPYC).", "Together these used 2.9 vCPU-hours."]}}